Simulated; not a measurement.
{"property": "core-level binding energies and their shifts (XPS)", "surface": "dried amorphous SiO₂, with strained, exposed Si and 1.4 free OH per nm²", "species": "benzaldehyde (benzaldehyde), adsorbed whole. Its O is bonded to 1 Si of the surface.", "structure_from": "r²SCAN+rVV10 in our DFT code relaxed it, after a search with a learned potential. It's the lowest structure found in which the adsorbate stays whole, but the search also met a lower product of a reaction.", "series": ["Core levels after adsorption of aldehydes and ketones on dried amorphous SiO₂, with strained, exposed Si and 1.4 free OH per nm², changing the groups on the carbonyl", "Core levels after adsorption of substituted benzenes on dried amorphous SiO₂, with strained, exposed Si and 1.4 free OH per nm², changing the substituent", "Core levels after adsorption of benzaldehyde on amorphous SiO₂, changing how the surface is ended"], "slab": "The slab was cut from a glass that the learned potential PET-MAD-S 1.6 quenched from the melt, and that r²SCAN+rVV10 relaxed to zero stress. Its lower part is held, and the cut bonds there are capped with H or OH. That potential chose which silanols to condense, and annealed the top, and r²SCAN+rVV10 then chose among several forms. Here its cell has 59 O, 29 Si, 14 H and 7 C in all, on 1.45 nm², which makes 0.69 of the added species per nm². This is one patch of 1.5 nm² of one glass, whose sites differ from each other and from other patches'. It has strained small rings, and hollows about 5 Å deep. Its two silanols are a vicinal pair, with no hydrogen bond. One top Si is strongly flattened, and may be unusually reactive. The clean face is metastable, as a rearranged form of a slab of 95 atoms lies about 2.4 eV lower in r²SCAN+rVV10.", "definition": "A binding energy is the energy that takes one electron out of that atom's core shell, with the other electrons relaxed and the nuclei held, as in the main line of an X-ray photoelectron spectrum (XPS). It counts from the clean face's vacuum level, with the substrate's own lines held where they are on the clean face, as spectra are aligned in practice. A measured spectrum counts from the sample's Fermi level, and so lies several eV lower, so it's the distances between the lines here, the substrate's included, that compare with one. A shift is this line less the other, so that a positive one is a higher binding energy. Its initial-state part is the change in the depth of the shell's Kohn–Sham level without a hole, and its final-state part is the rest, which is negative where the hole is better screened. Satellites, multiplets and vibrations are left out.", "method": "Plane-wave PAW DFT in VASP 6.6.1, in r²SCAN, HSE06 and PBEsol, all on that one structure, with a cutoff of 450 eV, real-space projectors, Gaussian smearing of 0.05 eV, the Γ point, and the Coulomb kernel cut off across the vacuum. The PAW files are O, Si_GW, H and C. Each energy is the difference of two self-consistent total energies, with and without the hole (ΔSCF). The hole is spherical and has no spin, and the rest of the core is frozen. The runs have no spin. The electron leaves the slab. Our own classical correction turns the thin slab, with a hole in every cell, into a thick solid with one hole. It treats the hole as a charge in a layered dielectric (after Komsa and Pasquarello, Phys. Rev. Lett. 110, 095505, 2013), whose permittivity is the slab's own answer to a field in r²SCAN. With a hole the bands' fillings are held, with few or no empty bands, so VASP's warnings of too few bands and of their order are expected. The energy is minimised until a step gains under 3 meV, or for at most 16 steps (twice, if those still gain over 30), in PBEsol from the ground state's orbitals, and then in each other functional from the last one's. That aims at the state which grows out of the ground state, though where the hole pulls an empty level down, electrons can drift into it. Charges are Bader's, from critic2, and count the hole's own. They're only a rough guide to a shift, since a hole makes its atom's basin swell, and the border between two atoms of one element moves easily. So a species' gain of Bader electrons overstates what the hole draws from the slab, most of all where its atom is bonded to the surface. A bond here is a distance within about 0.4 Å of the sum of two covalent radii.", "scale": "The calculation gives only differences, so each functional is made to match one measured line of each element, which no shift depends on: O 1s at 539.9 eV in H2O gas (as given by Ozaki et al., 2016); C 1s at 290.84 eV in CH4 gas (as given by Wang and Chong, 2025); Si 2p3/2 at 107.1 eV in SiH4 gas (our estimate from the 107.3 eV that Ozaki et al., 2016 give for Si 2p, which we take for the doublet's centre).", "known_errors": "Our lab check was on OH, water and small molecules on oxides, half of them on TiO₂. r²SCAN missed 14 measured shifts between two lines of one element in one sample by 0.30 eV on average, or 11% of their mean size (HSE06 by 0.31 eV and PBEsol by 0.29 eV), and by 1.1 at most, and had the right sign in 14 of the 14 of 0.2 eV or more. It missed 4 distances between lines of unlike elements by 0.34 eV on average, or 0.16% (HSE06 by 0.26 eV and PBEsol by 0.53 eV), and by 0.5 at most. That met our own marks. It had no case like this one, with such a species on this sort of substrate, so these values' errors may be larger. On the molecules by which we chose the PAW files, r²SCAN's shifts differed on average from those of all-electron PySCF, whose whole core relaxes, by 0.03 eV for O (2%; 8 molecules; 0.05 eV in the final-state part alone), 0.05 eV for C (1%; 10 molecules; 0.03 eV in the final-state part alone) and 0.18 eV for Si (7%; 6 molecules; 0.11 eV in the final-state part alone). In tests on a few insulators and semiconductors, a line moved by 0.03 eV on average and 0.16 at most with the holes twice as far apart, at the same coverage (21 holes, in PBEsol); by 0.03 eV on average and 0.10 at most with a thicker slab (9 holes, in PBEsol); by 0.01 eV on average and 0.08 at most with a finer k-mesh (15 holes, in PBEsol); by 0.03 eV on average and 0.13 at most with a cutoff of 600 eV and exact projectors (9 holes, in r²SCAN). Between our thin slabs of one compound, the distance of the substrate's own lines from each other varies by up to about 0.4 eV (0.7 in SrTiO₃). No shift of a surface species from a free molecule was checked against measurements, and such a one also has the error of the face's vacuum level. The lines are for this coverage, and include the field of the species in the other cells. In three PBEsol tests outside metals, a quarter of the coverage moved a line by 0.14 to 0.37 eV, or 14 to 27% of the species' change to the vacuum level. A line also depends on its structure: bonds 0.02 Å shorter moved one molecule's Hf 4f by 0.22 eV.", "substrate": {"about": "Its own lines are of a hole on one atom near the clean slab's middle, which is only 5 Å under its outermost atoms, moved by their initial-state shifts to the mean of that element's atoms there.", "binding_energy_eV": {"Si 2p3/2": {"r²SCAN": 108.81, "HSE06": 108.85, "PBEsol": 108.57}, "O 1s": {"r²SCAN": 538.17, "HSE06": 538.16, "PBEsol": 538.18}}, "standard_deviation_of_those_atoms'_levels_in_r²SCAN_eV": {"Si": 0.18, "O": 0.16}, "electronic_permittivity_in_the_slab's_middle_in_r²SCAN": 2.3, "change_of_the_vacuum_level_from_the_clean_face's_in_r²SCAN_eV": -0.93}, "lines": [{"line": "O 1s", "atom": "O1", "which_is": "O in benzaldehyde, bonded to C, and to Si of the surface", "atoms_like_it_with_itself": 1, "bond_lengths_ang": {"C": [1.26], "surface Si": [1.83]}, "height_over_the_clean_face's_outermost_heavy_atom_ang": 0.0, "binding_energy_eV": {"r²SCAN": 539.35, "HSE06": 539.36, "PBEsol": 539.36}, "shifts": [{"from": "the substrate's own line", "eV": {"r²SCAN": 1.18, "HSE06": 1.2, "PBEsol": 1.18}, "initial-state_part_in_r²SCAN_eV": 1.83, "final-state_part_in_r²SCAN_eV": -0.65}, {"from": "free benzaldehyde's O bonded to C", "eV": {"r²SCAN": 1.95, "HSE06": 1.96, "PBEsol": 1.86}, "initial-state_part_in_r²SCAN_eV": 2.79, "final-state_part_in_r²SCAN_eV": -0.84}], "in_r²SCAN": {"bader_charge_without_and_with_the_hole_e": [-1.28, -0.77], "species'_gain_of_bader_electrons_with_the_hole": 0.16, "correction_for_the_hole's_images_already_included_eV": 2.3}}, {"line": "C 1s", "atom": "C2", "which_is": "C in benzaldehyde, bonded to H, O and C", "atoms_like_it_with_itself": 1, "bond_lengths_ang": {"H": [1.09], "O": [1.26], "C": [1.43]}, "height_over_the_clean_face's_outermost_heavy_atom_ang": 0.0, "doubt": "Its energy was slow to settle, probably as electrons drifted into a level that the hole pulls down. So every functional's value may include some or all of that transfer, and a measured line may be split, or lie higher. ", "binding_energy_eV": {"r²SCAN": 293.68, "HSE06": 294.04, "PBEsol": 293.51}, "shifts": [{"from": "free benzaldehyde's C bonded to H, O and C", "eV": {"r²SCAN": 0.64, "HSE06": 0.8, "PBEsol": 0.53}, "initial-state_part_in_r²SCAN_eV": 2.12, "final-state_part_in_r²SCAN_eV": -1.48}], "in_r²SCAN": {"bader_charge_without_and_with_the_hole_e": [0.76, -0.28], "species'_gain_of_bader_electrons_with_the_hole": 0.27, "correction_for_the_hole's_images_already_included_eV": 2.29}}, {"line": "C 1s", "atom": "C3", "which_is": "C in benzaldehyde, bonded to H and 2 C", "atoms_like_it_with_itself": 5, "bond_lengths_ang": {"H": [1.08], "C": [1.39, 1.4]}, "height_over_the_clean_face's_outermost_heavy_atom_ang": 1.1, "doubt": "Its energy was slow to settle, probably as electrons drifted into a level that the hole pulls down. So every functional's value may include some or all of that transfer, and a measured line may be split, or lie higher. ", "binding_energy_eV": {"r²SCAN": 291.23, "HSE06": 291.33, "PBEsol": 291.21}, "shifts": [{"from": "free benzaldehyde's C bonded to H and 2 C (the mean of 5 such atoms, at 290.73 eV in r²SCAN, which lie from 290.63 to 290.79)", "eV": {"r²SCAN": 0.49, "HSE06": 0.56, "PBEsol": 0.4}, "initial-state_part_in_r²SCAN_eV": 1.34, "final-state_part_in_r²SCAN_eV": -0.85}], "in_r²SCAN": {"bader_charge_without_and_with_the_hole_e": [-0.01, -1.21], "species'_gain_of_bader_electrons_with_the_hole": 0.13, "range_of_the_like_atoms'_initial-state_shifts_from_this_one_eV": [-0.27, 0.04], "correction_for_the_hole's_images_already_included_eV": 2.37}}, {"line": "C 1s", "atom": "C4", "which_is": "C in benzaldehyde, bonded to 3 C", "atoms_like_it_with_itself": 1, "bond_lengths_ang": {"C": [1.41, 1.41, 1.43]}, "height_over_the_clean_face's_outermost_heavy_atom_ang": 0.5, "binding_energy_eV": {"r²SCAN": 291.61, "HSE06": 291.69, "PBEsol": 291.62}, "shifts": [{"from": "free benzaldehyde's C bonded to 3 C", "eV": {"r²SCAN": 0.83, "HSE06": 0.85, "PBEsol": 0.73}, "initial-state_part_in_r²SCAN_eV": 1.5, "final-state_part_in_r²SCAN_eV": -0.67}], "in_r²SCAN": {"bader_charge_without_and_with_the_hole_e": [0.0, -1.27], "species'_gain_of_bader_electrons_with_the_hole": 0.13, "correction_for_the_hole's_images_already_included_eV": 2.35}}, {"line": "Si 2p3/2", "atom": "Si5", "which_is": "surface Si bonded to 4 O, and to O of the species", "atoms_like_it_with_itself": 1, "bond_lengths_ang": {"O": [1.7, 1.72, 1.73, 1.73], "species O": [1.83]}, "height_over_the_clean_face's_outermost_heavy_atom_ang": -1.5, "binding_energy_eV": {"r²SCAN": 109.36, "HSE06": 109.44, "PBEsol": 109.08}, "shifts": [{"from": "the substrate's own line", "eV": {"r²SCAN": 0.54, "HSE06": 0.59, "PBEsol": 0.51}, "initial-state_part_in_r²SCAN_eV": 0.82, "final-state_part_in_r²SCAN_eV": -0.28}], "in_r²SCAN": {"bader_charge_without_and_with_the_hole_e": [3.23, 3.35], "correction_for_the_hole's_images_already_included_eV": 2.18}}], "agreement_of_the_functionals": {"shifts_whose_sign_they_agree_on": 6, "shifts_whose_sign_they_disagree_on": 0, "their_mean_span": "0.12 eV, or 13% of the shifts' mean size"}, "clean_face's_top_atoms'_binding_energies_in_r²SCAN_eV": ["O bonded to H and Si, 0.3 Å deep: 538.64", "Si bonded to 4 O, 1.1 Å deep: 109.34", "O bonded to 2 Si, 1.6 Å deep: 537.91"], "structure": {"about": "In Å, with z along the outward normal. The atoms with lines are numbered, and the rest of the species and the slab's nearest atoms follow.", "cell_ang": [[12.048, 0.0, 0.0], [-0.184, 12.041, 0.0], [0.0, 0.0, 22.0]], "atoms": ["O1 0.00 0.00 0.00", "C2 0.83 0.94 0.06", "C3 4.86 0.43 1.07", "C4 2.17 0.76 0.53", "Si5 -1.07 0.03 -1.48", "C 2.62 -0.47 1.04", "C 3.97 -0.62 1.32", "C 4.41 1.64 0.55", "C 3.07 1.82 0.30", "H 0.55 1.92 -0.34", "H 1.92 -1.28 1.18", "H 4.34 -1.56 1.70", "H 5.91 0.29 1.26", "H 5.12 2.43 0.33", "H 2.69 2.75 -0.12", "O -0.11 1.03 -2.46", "O -1.80 1.49 -0.91", "O -0.17 -1.35 -1.98", "O -2.59 -0.80 -1.33", "O 1.55 4.79 0.01", "H 2.28 5.11 0.54", "O -2.43 0.52 -3.90", "O -5.45 -1.35 -0.96", "O -4.33 1.13 -0.97", "O -7.86 -2.95 -1.00", "Si -3.13 2.29 -1.26", "Si -0.04 1.77 -3.87", "Si -4.19 -0.42 -1.54", "Si 1.02 -1.81 -2.98", "O -2.25 -2.11 -3.79", "O 3.31 4.15 -3.17", "Si -3.20 -0.88 -4.18"]}, "run_times": ["the ground state of a slab in VASP, in PBEsol and then r²SCAN and then HSE06, with its answer to a field (109 atoms): 751 s on 16 vCPUs (AMD EPYC).", "a core hole of a slab in VASP, in PBEsol and then r²SCAN and then HSE06, 5 runs (109 atoms): 501 to 774 s each on 16 vCPUs (AMD EPYC, Intel Xeon)."]}